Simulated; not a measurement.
{"formula": "K4Mo2O6S2·3H2O", "space_group": "C2/c", "property": "elastic stiffness", "method": {"name": "r²SCAN, from the stresses under strains of about 1% with the atoms relaxed, at 0 K", "program": "dft", "known_error": "In our tests of r²SCAN on semiconductors and insulators without moments, the bulk modulus was typically 6% from the measured one (167 crystals), and the shear modulus 4%, mostly too high (57)."}, "notes": ["The constants are the independent ones, in Voigt's notation, with x along a and y in the plane of a and b.", "The first three moduli are a polycrystal's, as Hill's means of Reuss's and Voigt's bounds, and they give the sound speeds and the Debye temperature. The hydrostatic bulk modulus is a single crystal's, in the limit of zero pressure. The minimum conductivity is Cahill's estimate of what vibrations alone would carry in the same solid fully disordered, at high temperature, and isn't the crystal's.", "An elastically stable crystal can still have unstable vibrations.", "The remaining notes are on the crystal's structure and ground state.", "In a wide-gap oxide of Ti, V, Nb, Ta, Mo or W, the gap in r²SCAN is typically 0 to 15% below the measured edge of absorption, by our tests."], "values": {"bulk_modulus_GPa": 23.4, "shear_modulus_GPa": 9.0, "young_modulus_GPa": 24.0, "poisson_ratio": 0.33, "elastically_stable": true, "elastic_constants_GPa": {"C11": 40.7, "C12": 15.8, "C13": 16.3, "C22": 39.6, "C23": 19.1, "C33": 29.6, "C44": 12.0, "C55": 8.4, "C66": 7.0, "C15": 3.2, "C25": -0.2, "C35": -0.5, "C46": 0.4}, "density_g_per_cm3": 2.48, "hydrostatic_bulk_modulus_GPa": 23.1, "bulk_modulus_bounds_GPa": [23.1, 23.6], "shear_modulus_bounds_GPa": [8.6, 9.4], "universal_anisotropy_index": 0.45, "bulk_over_shear_modulus": 2.59, "young_moduli_along_x_y_z_GPa": [29.3, 26.4, 18.0], "linear_compressibilities_along_x_y_z_per_TPa": [12.8, 10.5, 19.9], "longitudinal_sound_speed_km_per_s": 3.77, "transverse_sound_speed_km_per_s": 1.91, "mean_sound_speed_km_per_s": 2.14, "debye_temperature_K": 251, "minimum_lattice_thermal_conductivity_W_per_m_K": 0.66}, "structure": {"cell": {"a": 9.867, "b": 8.356, "c": 18.492, "beta": 99.34}, "sites": [["K", "8f", 0.0677, 0.1944, 0.0611], ["K", "8f", 0.2067, 0.0134, 0.7861], ["Mo", "8f", 0.0757, 0.3842, 0.8794], ["O", "4e", 0, 0.2097, 0.25], ["O", "8f", 0.0201, 0.4425, 0.1493], ["O", "8f", 0.1627, 0.4097, 0.9693], ["O", "8f", 0.1949, 0.1148, 0.4286], ["O", "8f", 0.1993, 0.3431, 0.8241], ["H", "8f", 0.0042, 0.2844, 0.2096], ["H", "8f", 0.2378, 0.304, 0.5789], ["H", "8f", 0.2455, 0.0446, 0.4659], ["S", "8f", 0.0647, 0.1728, 0.6235]], "relaxed_in": "r²SCAN", "starting_structure": "a calculated one from the Materials Project"}, "ground_state": {"method": "r²SCAN", "program": "dft", "energy_above_hull_meV_per_atom": 0, "magnetic_order": "none"}, "run_times": {"this_property": ["r²SCAN relaxation in a fixed cell for the elastic constants, 9 runs (46 atoms, 30 k-points): from 23 s to 2.2 min (both of those: 6 steps) on 16 vCPUs, summing to 7.8 min."]}}